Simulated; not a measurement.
{"formula": "Cs4AuCl3", "space_group": "Cmmm", "property": "band gap", "method": {"name": "HSE06, without phonons or spin–orbit coupling, but for the values that name the coupling", "program": "dft", "known_error": "In our tests on 150 semiconductors to which it gave 1 to 4 eV, HSE06 missed the measured gap by 0.3 eV on average, and was up to about 1 eV too narrow in ionic ones."}, "notes": ["The change that spin–orbit coupling makes to the gap is from HSE06 made self-consistent with it.", "Coordinates of k are in the reciprocal axes of the conventional cell."], "structure": {"cell": {"a": 9.898, "b": 13.951, "c": 4.917}, "sites": [["Cs", "4g", 0.2427, 0, 0], ["Cs", "4j", 0, 0.2468, 0.5], ["Au", "2c", 0.5, 0, 0.5], ["Cl", "2d", 0, 0, 0.5], ["Cl", "4e", 0.25, 0.25, 0]], "relaxed_in": "r²SCAN+rVV10", "starting_structure": "a calculated one from the Alexandria database"}, "values": {"band_gap_eV": 3.98, "gap_type": "indirect", "valence_top_at": "zone-boundary point k = (0.5, 0.5, 0.5)", "conduction_bottom_at": "zone-boundary point k = (0.5, 0.5, 0)", "least_direct_gap_eV": 4.11, "least_direct_gap_at": "zone-boundary point k = (0.5, 0.5, 0.5)", "band_gap_with_spin_orbit_eV": 3.93, "least_direct_gap_with_spin_orbit_eV": 4.04}, "ground_state": {"method": "r²SCAN+rVV10", "program": "dft", "energy_above_hull_meV_per_atom": 60, "band_gap_eV": 3.66, "band_gap_with_spin_orbit_eV": 3.6, "magnetic_order": "none"}, "run_times": {"this_property": ["HSE06 single point with band energies, 2 runs (8 atoms, bands at 1 k-point): 7 s (12 k-points) and 10 s (16 k-points) on 16 vCPUs (AMD EPYC).", "HSE06+SOC single point with band energies (8 atoms, 12 k-points, bands at 1 k-point): 19 s on 16 vCPUs (Intel Xeon 6975P-C).", "Together these used 9.6 vCPU-minutes."]}}